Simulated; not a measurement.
{"film": "amorphous In–Ga–Zn oxide (In:Ga:Zn = 10:1:1)", "defect": "one added H", "series": "Added H atoms in amorphous In–Ga–Zn oxide (In:Ga:Zn = 10:1:1), from site to site", "method": "Plane-wave PAW DFT in our DFT code, at the one k-point (¼, ¼, ¼) and at the film's own fixed lattice. r²SCAN found the structures, with the middle of a smooth cutoff at 330 eV in the searches and then at 540 eV. HSE06, DD-PBE0 and HISS are single points at those structures, at 510 eV. DD-PBE0 has 1/ε∞ = 0.25 of exact exchange, by the film's calculated ε∞, and HISS is a double range-separated hybrid. An even number of electrons was relaxed without spin, and then tested for a lower magnetic state in r²SCAN, but in the hybrids only at saddles with a narrow gap. \"HSE06, relaxed\" is no single point, but has each structure converged again in HSE06. At each charge DFT relaxed starting structures about the site, and for a full shell that stayed there a learned potential proposed more. The lowest form at the site was taken, which needn't be the lowest in the cell. Where hops were searched, it then settled, step by step, into any lower minimum that it reaches with its electrons kept, either over less than 0.2 eV or, if that minimum is no hop away, by a way no higher than its lowest hop. Values are for the settled form unless they say otherwise. H was searched throughout one sphere, of radius 3.5 Å about an O, so its forms lie at different places. At +1 it's a hydroxyl. At −1 it was searched as H⁻ on metal, and separately as a hydroxyl beside two electrons that metals trap within 4.2 Å of the H, and a level takes the lower of those in each method unless it says otherwise. That second search mostly began by drawing two metals together as the O between them made way. It had no learned potential, hops or settling, so how fast its form arises is unknown, and charge 0 wasn't started from it. A formation energy has the Fermi level at the conduction edge, counts O from ½O₂ and H from ½H₂ at rest, and has Kumagai and Oba's correction for a charge's images. A level (q/q′) is the Fermi level at which those charges tie. Levels are counted from the same method's conduction edge in the perfect cell, with its atoms at rest, so a negative one is in the gap and a positive one in the band. That edge is at Γ, from a 2×2×2 mesh. Electrons that spread over more than a quarter of the atoms are the band's, and give no value. Atoms' shares and charges, lengths and harmonic wavenumbers are r²SCAN's. A free energy adds the ideal gas and three modes for each atom that comes or goes, and no other change in the film's vibrations or edges. To see whether the glass itself had relaxed, each full shell's form was undone, with any missing O put back in the best of up to 25 holes. A form one hop away wasn't, and may include such a gain. It's the end of one of the lowest few hops, and others may end lower. In, Ga and Zn count as bonded to O within 2.65, 2.35 and 2.5 Å, and to H within 2.45, 2.2 and 2.25. A bond to O is broken or made if it passes that by 0.15 Å on both sides. Coordinates are in Å from the O, the vacant site, the H or the middle of two H.", "film's_making": "The film is modelled by 7 cubic, periodic and stoichiometric cells of 177 atoms, with no surface and no hydrogen of their own. A learned potential cooled each from a melt, at 30 K/ps from 1,900 to 700 K, at no pressure. Most compositions were cooled more slowly, but those like this one then tend to crystallise. 1 more of this film's cells was dropped for beginning to crystallise. r²SCAN relaxed the cells to zero pressure, though a cube keeps a shear stress of about 1 GPa, and aged them: it put a vacancy (neutral, and +2) or a proton at each O, or a hydride beside each metal atom, relaxed, undid that and relaxed again, and kept any form that was over 0.04 eV lower with no O–O or metal–metal bond. A wider search can still find lower ones. A sputtered or ALD film isn't made so, and its structure may differ.", "known_errors": "At 34 sites r²SCAN's search was repeated with twice the effort and another seed. Of their 60 forms, 49 kept their energy within 0.05 eV. Seven came out lower, by up to 0.4 eV (about 30% of r²SCAN's gap), and four higher, by up to 0.75. Forms in five compositions were relaxed again in cells eight times as large, in r²SCAN at the lower cutoff and with no new search. Some bare vacancies then gave their electrons to the band, and fell by 0.4 to 1.5 eV (30% of r²SCAN's gap or more), so the small cell can hold forms that a film wouldn't. They were all three neutral ones whose filled level lay within 0.3 eV of the conduction edge, three of 13 from there to 0.7, and seven of nine at +1 within 0.6, but none of 13 deeper forms. With electrons kept at the defect, 39 levels moved by 0.05 eV (root mean square; 4% of that gap), and 81 formation energies by 0.06, but 20 others, in which more than five atoms move over 0.5 Å, by 0.18 (15%). At the same structures, 16 r²SCAN levels differed in VASP by 0.04 eV, and 40 formation energies by 0.07 (root mean squares; 3 and 5% of the gap). From each method's conduction edge, 29 levels lay on average 0.57 eV higher in r²SCAN than in the RPA with G₀W₀'s edge, and 0.40 higher in HSE06 (19 and 14% of G₀W₀'s gap). DD-PBE0's and HISS's differed from the RPA's by 2 and 5% of it (root mean squares), though their gaps are 17% wider. Those tests were made before the hydroxyl was searched at −1. With about twice the starts its energy stayed within 0.05 eV at 17 of 24 sites, fell at six, by up to 0.3 eV (about 25% of r²SCAN's gap), and rose at one, by 0.4. A site then also starts from the whole cell's other minima, which lowered about one in eight, by a median of 0.3 eV and up to 1.2. Others may be missed by as much. In cells eight times as large, 20 forms with two electrons trapped beside one H were relaxed again too. Five of the nine whose filled level lay over r²SCAN's conduction edge or within 0.3 eV of it gave them to the band, but none of 11 deeper ones. With their electrons kept, their levels moved by 0.05 eV (root mean square; 3% of r²SCAN's gap). With the hydroxyl, 13 r²SCAN levels differed in VASP by 0.02 eV (2% of the gap), and 11 lay on average 0.57 eV over the RPA's, HSE06's 0.36 over, DD-PBE0's 0.04 under and HISS's 0.06 over (19, 12, 1 and 2% of G₀W₀'s gap). The correction for images puts its whole charge at the H, which by a model of two point charges lowers its level by about 0.02 eV.", "lab_check": "We found no measured thermodynamic level or formation energy of this defect in an amorphous film, so those and their trends with composition are unchecked. r²SCAN and HSE06 make H a shallow donor in crystalline ZnO, In₂O₃ and β-Ga₂O₃, as H or muonium is observed to be, while DD-PBE0 and HISS put its (+1/−1) level 0.3 eV under β-Ga₂O₃'s conduction edge. In dense amorphous InGaZnO₄ each method makes the lowest H⁺ stabler than the lowest H⁻ up to the conduction edge, in all eight cells, and in HSE06 no neutral atom was stable at any of 58 sites, as measured carriers and muons imply. A hydroxyl beside two trapped electrons, which was searched after that check, is stabler than the cell's lowest H⁺ at the edge in one of them in DD-PBE0 and HISS, and in none in r²SCAN or HSE06. With no bar set, H⁻'s filled level there (at the 50 or so sites where it stood out from the valence band) was on average 27% shallower in HSE06 than a measured state that grows with H but may be OH's, and 3 to 6% deeper in HISS and DD-PBE0. Five of hydrogen's harmonic wavenumbers in crystalline ZnO and In₂O₃ were 5.3% from measured ones in r²SCAN (root mean square, with the stretches' anharmonicity taken out), which just misses our bar of 5%. HSE06's gap of amorphous InGaZnO₄ is 21% under measured ones, and DD-PBE0's and HISS's are 8 to 9% over.", "cell": {"atoms": "In60 Ga6 Zn6 O105", "side_Å": 13.34, "film's_density_g/cm³": 6.57}, "site": "cell 1, site 130, an O that was chosen at random, apart from its cell's others", "cell's_gap_eV": {"r²SCAN": 1.03, "HSE06": 2.08, "DD-PBE0": 2.76, "HISS": 2.98, "HSE06, relaxed": 2.15}, "calculated_static_permittivity_in_the_correction": 14.6, "charges": [{"charge": "+1", "starting_structures": "55, of which 8 went to another place or bonding", "hydrogen_is": "a hydroxyl", "hydrogen": [{"nearest_O_Å": 0.982, "next_O_Å": 2.13, "between_those_O_Å": 3.06, "nearest_O's_metals": "Zn at 2.12 Å (4 O), In at 2.19 Å (5 O), In at 2.20 Å (6 O)", "Bader_charge_e": 0.61}], "from_the_chosen_site_Å": 2.94, "film's_change": {"furthest_move": "O by 0.23 Å"}, "atoms_within_3.5_Å_xyz": "H 0.00 0.00 0.00; O -0.53 -0.83 0.08; O 1.09 1.58 -0.92; In -0.12 -1.70 -1.89; In -2.43 -0.04 0.83; O -1.65 1.92 0.76; Zn 0.28 -2.55 1.00; O -0.42 -0.03 2.86; O -0.83 0.28 -2.77; In 1.65 -0.10 2.59; O 1.23 2.01 1.99; O 1.99 -1.44 -1.90; O 2.09 -1.89 1.40; Ga 1.67 2.77 0.34; In 2.70 0.63 -1.94", "H's_wavenumbers_cm⁻¹": [3450, 1004, 858], "formation_energy_eV": {"r²SCAN": -1.22, "HSE06": -1.07, "DD-PBE0": -0.77, "HISS": -0.69, "HSE06, relaxed": -1.04}, "of_which_the_images'_correction_in_r²SCAN_eV": 0.1, "to_add_for_a_free_energy_eV": {"for its H, against 0.05 bar of H₂": {"100 °C": 0.45}}}, {"charge": "0", "searched_without": "any start from the hydroxyl beside trapped electrons, which with one electron may be a form too, and the lowest", "starting_structures": "2, of which 1 trapped their charge elsewhere in the film and 1 gave electrons to the conduction band", "no_form": "r²SCAN found none here, and the hybrids weren't tried."}, {"charge": "−1", "searched_as": "H⁻ on metal", "starting_structures": "45, of which 3 went to another place or bonding and 15 gave electrons to the conduction band", "hydrogen_is": "H on metal", "hydrogen": [{"nearest_O_Å": 2.611, "its_metals": "In at 1.78 Å (5 O), In at 1.98 Å (5 O)", "Bader_charge_e": -0.43}], "from_the_chosen_site_Å": 2.67, "film's_change": {"furthest_move": "O by 0.89 Å", "move_over_0.5_Å": "1 O", "bonds_broken": "1 In–O"}, "atoms_within_3.5_Å_xyz": "H 0.00 0.00 0.00; In -0.84 0.06 1.57; In 0.96 -1.34 -1.09; O 1.66 -1.84 0.83; O -0.74 -0.87 -2.39; O 1.77 0.49 -1.94; O -2.55 0.85 0.02; O -0.84 2.24 1.58; O -1.13 -2.08 1.93; O -0.55 2.82 -1.37; Ga -1.80 2.68 0.04; In -2.68 -0.15 -1.87; O 2.32 1.48 1.85; O 0.31 -0.04 3.34; O -0.23 -3.26 -1.01", "H's_wavenumbers_cm⁻¹": [1693, 864, 535], "highest_filled_Kohn–Sham_level_with_over_8%_on_H,_where_near_or_over_the_valence_edge_eV": {"r²SCAN": -0.9, "HSE06": -1.71, "DD-PBE0": -2.4, "HISS": -2.54, "HSE06, relaxed": -1.74}, "formation_energy_eV": {"r²SCAN": 1.4, "HSE06": 1.36, "DD-PBE0": 1.05, "HISS": 1.0, "HSE06, relaxed": 1.32}, "of_which_the_images'_correction_in_r²SCAN_eV": 0.1, "to_add_for_a_free_energy_eV": {"for its H, against 0.05 bar of H₂": {"100 °C": 0.31, "250 °C": 0.42}}}, {"charge": "−1", "searched_as": "a hydroxyl beside two trapped electrons", "starting_structures": "100, of which 82 gave electrons to the conduction band and 4 went to another place or bonding", "hydrogen_is": "a hydroxyl", "hydrogen": [{"nearest_O_Å": 0.992, "next_O_Å": 1.85, "between_those_O_Å": 2.83, "nearest_O's_metals": "Zn at 1.97 Å (4 O), In at 2.28 Å (6 O), In at 2.45 Å (6 O)", "Bader_charge_e": 0.6}], "trapped_electrons": {"of_the_highest_filled_level": "In with 3 O has 20% (and gains 0.61 e), In with 5 O has 14% (and gains 0.42 e)", "closest_of_those_metals": "In–In at 2.74 Å, against 3.61 in the perfect film"}, "from_the_chosen_site_Å": 3.29, "film's_change": {"furthest_move": "O by 1.11 Å", "move_over_0.5_Å": "1 O, 1 In and 1 Zn", "bonds_broken": "3 In–O and 1 Zn–O"}, "atoms_within_3.5_Å_xyz": "H 0.00 0.00 0.00; O 0.19 -0.46 -0.86; O -0.52 0.70 1.63; In -1.16 -2.24 -0.40; Zn -0.02 0.62 -2.50; O -2.53 -0.68 0.16; O 2.00 1.73 0.55; In 2.61 -0.16 -0.76; In -1.80 2.03 0.52; O 2.35 -1.33 1.05; O -0.66 -2.27 1.73; Zn 0.97 1.67 2.22; In -1.96 -0.80 2.36; O 1.91 1.21 -2.27; O -0.56 3.23 -0.67", "H's_wavenumbers_cm⁻¹": [3210, 1090, 982], "trapped_electrons'_Kohn–Sham_level_eV": {"r²SCAN": 0.12, "HSE06": -0.34, "DD-PBE0": -0.97, "HISS": -0.79, "HSE06, relaxed": -0.51}, "formation_energy_eV": {"r²SCAN": 0.99, "HSE06": 0.81, "DD-PBE0": 0.52, "HISS": 0.56, "HSE06, relaxed": 0.76}, "of_which_the_images'_correction_in_r²SCAN_eV": 0.08, "to_add_for_a_free_energy_eV": {"for its H, against 0.05 bar of H₂": {"100 °C": 0.45}}, "relaxed_at_+1,_in_r²SCAN_at_the_lower_cutoff": {"over_the_form_given_at_+1_eV": 0.27, "film's_furthest_atom_from_its_first_place_Å": 0.97}}], "level_(+1/−1)_from_the_conduction_edge_eV": {"r²SCAN": 1.11, "HSE06": 0.94, "DD-PBE0": 0.65, "HISS": 0.62, "HSE06, relaxed": 0.9}, "that_level_with_each_form_at_−1_eV": {"searched as H⁻ on metal": {"r²SCAN": 1.31, "HSE06": 1.21, "DD-PBE0": 0.91, "HISS": 0.84, "HSE06, relaxed": 1.18}, "searched as a hydroxyl beside two trapped electrons": {"r²SCAN": 1.11, "HSE06": 0.94, "DD-PBE0": 0.65, "HISS": 0.62, "HSE06, relaxed": 0.9}}, "stable_charge_at_the_conduction_edge,_before_any_hop": {"r²SCAN": "+1", "HSE06": "+1", "DD-PBE0": "+1", "HISS": "+1", "HSE06, relaxed": "+1"}, "those_methods_agree_on_it": true, "notes": ["In the second form at −1, in r²SCAN, the highest filled level lies over the conduction edge or within 0.3 eV of it, so in a larger cell the band may take its electrons."], "note_on_the_runs": "A run of rough relaxations has up to four, with the time of all and the steps of the longest.", "run_times": ["rough r²SCAN relaxations of a search, in our DFT code, 31 runs (177 to 178 atoms): 61 to 690 s each on 8 vCPUs (AMD EPYC, Intel Xeon).", "relaxations with a learned potential, and not DFT, 2 runs (178 atoms): 5 to 7 s each on one shared H100.", "r²SCAN relaxation and single point, in our DFT code, 3 runs (178 atoms): 229 to 384 s each on 8 vCPUs (AMD EPYC, Intel Xeon).", "single points in HSE06, DD-PBE0, HISS, with the search for lower states, in our DFT code, 3 runs (177 to 178 atoms): 39 to 46 s each on one H200.", "HSE06 relaxation and single point, in our DFT code, 3 runs (177 to 178 atoms): 21 to 30 s each on one H200.", "r²SCAN force constants by finite differences, in our DFT code, 3 runs (178 atoms): 272 to 1,413 s each on 8 vCPUs (AMD EPYC, Intel Xeon).", "the molecule H₂ in each method, in our DFT code (2 atoms): 65 s on one H200.", "rough r²SCAN relaxations of a search, in our DFT code, 27 runs (177 to 178 atoms): 158 to 2,823 s each on 4 vCPUs (AMD EPYC, Intel Xeon).", "single points in HSE06, DD-PBE0, HISS, with the search for lower states, in our DFT code (178 atoms): 45 s on one H100.", "HSE06 relaxation and single point, in our DFT code (178 atoms): 35 s on one H100.", "r²SCAN relaxation and single point, in our DFT code (177 atoms): 14 s on one H200.", "single points in r²SCAN, HSE06, DD-PBE0, HISS, with the search for lower states, in our DFT code (177 atoms): 138 s on one H200.", "single points in HSE06, with the search for lower states, in our DFT code (177 atoms): 45 s on one H200."]}